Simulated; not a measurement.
{"material": "amorphous Si₉₄P₆ oxide", "family": "silicate glasses and oxynitrides", "design": {"base": "Si", "second": "P", "second_percent": 6, "third": null, "third_percent": 0, "fourth": null, "fourth_percent": 0, "nitrogen": 0}, "nominal_atomic_percent": {"O": 67.0, "P": 1.98, "Si": 31.02}, "method": "The learned potential PET-MAD-S 1.6 cooled 6 melts of about 100 atoms (starting temperature 4200 to 4500 K) at 93 to 99 K/ps, with its pressure corrected to DFT's, to 45% of their starting temperature, and then to 300 K in a few ps. r²SCAN+rVV10 then relaxed each glass's atoms and volume at 0 K. Springs kept the hot anions from pairing. So fast a quench leaves more disorder than a real glass has, and the composition may really crystallise or unmix. VASP then calculated the cells in r²SCAN+rVV10 at one k-point, without spin. A cell counts as relaxed if no force is over 0.15 eV/Å. A learned potential proposes how the ions follow a strain or a field, and directions in which it slides are pinned. That can leave one cell's modulus a fifth too high. The moduli are Voigt's averages, an upper bound. Neighbours are counted within 1.32 times the cation's usual distance to its three nearest anions, and their means are over the cations. The mean bond length averages each kind of bond's median. The formation energy is from the elements' crystals and molecules, whose runs had their own cutoff and k-meshes, with no correction. The electrons' responses are plain r²SCAN's. The spectrum is of independent electrons on a finer mesh, with the empty bands raised by HSE06's shift. Tauc's line is fitted where α is 30,000 to 200,000 per cm, and no gap is given where it ends well below the cells' lowest transitions. The index is at 633 nm, from ε∞ in a finite field, with that spectrum's dispersion.", "check_against_measurements": {"summary": "Against measurements on dense films and bulk glasses of oxides and oxynitrides, this method's mean error, and its root-mean-square error in a change, were: density 1% low and 5% (45 cases); Young's modulus 18% low and 21% (29 cases); index 1% high and 3% (34 cases); dielectric constant κ 3% low and 37% (76 cases); Tauc gap 13% low and 23% (31 cases, and 1 with no value). Over amorphous materials of all sorts, they were 1% high and 2% for 50 bond lengths, and 1% high and 13% for 53 coordination numbers. No formation energy or thermal conductivity was compared.", "properties": {"density": {"bar": "met", "least_change_taken_as_resolved": "12%"}, "Young's modulus": {"bar": "missed, with an error in a change of 21% (23% among films), against a bar of 11% and 64% for predicting no change", "least_change_taken_as_resolved": "26%"}, "refractive index": {"bar": "missed, with an error in a change of 4.1% among films, against a bar of 3.5% and 19% for predicting no change", "least_change_taken_as_resolved": "7%"}, "dielectric constant κ": {"bar": "missed, with an error in a change of 37% (45% among films), against a bar of 15% and 90% for predicting no change", "least_change_taken_as_resolved": "45%"}, "Tauc gap": {"bar": "missed, with an error in a change of 23%, against a bar of 9% and 39% for predicting no change", "least_change_taken_as_resolved": "26%"}, "mean bond length": {"bar": "missed, with an error in a change of 2.7% among films, against a bar of 2% and 22% for predicting no change", "least_change_taken_as_resolved": "4%"}, "mean coordination number": {"bar": "missed, with an error in a change of 13% (15% among films), against a bar of 10% and 69% for predicting no change", "least_change_taken_as_resolved": "17%"}}}, "density_g_per_cm3": {"mean": 2.245, "standard_error": 0.036, "cells": 6}, "youngs_modulus_gpa": {"mean": 64.312, "standard_error": 3.858, "cells": 6}, "refractive_index": {"mean": 1.467, "standard_error": 0.012, "cells": 4}, "static_dielectric_constant": {"mean": 3.867, "standard_error": 0.126, "cells": 4}, "tauc_gap_ev": {"mean": 7.615, "standard_error": 0.412, "cells": 4}, "mean_coordination": {"mean": 3.99, "standard_error": 0.006, "cells": 6}, "mean_bond_length_angstrom": {"mean": 1.618, "standard_error": 0.002, "cells": 6}, "formation_energy_ev_per_atom": {"mean": -2.906, "standard_error": 0.008, "cells": 6}, "reuss_lower_bound_on_youngs_modulus_gpa": 54.82, "neighbours": {"O": {"P": {"number": 0.114, "median_distance_angstrom": 1.557}, "Si": {"number": 1.851, "median_distance_angstrom": 1.621}}, "P": {"O": {"number": 3.833, "median_distance_angstrom": 1.557}}, "Si": {"O": {"number": 4.0, "median_distance_angstrom": 1.621}}}, "spectrum": {"note": "Near and below the gap it includes the defect states that so fast a quench leaves.", "photon_energy_ev": [6.6, 7.1, 7.6, 8.1, 8.6, 9.1, 9.6, 10.1, 10.6], "epsilon_2": [0.002, 0.008, 0.03, 0.05, 0.183, 0.263, 0.515, 0.84, 1.134]}, "notes_on_the_results": {"remarks": ["HSE06's highest filled and lowest empty levels at Γ, which may be a defect's, lie 6.72, 6.74, 6.53, 4.77 eV apart in the cells. It puts the six levels on each side of the gap 1.14 eV further apart, on average, than r²SCAN does.", "Tauc's line is fitted to the cells' mean r²SCAN spectrum of independent electrons, raised by that much, where α is 30,000 to 200,000 cm⁻¹. α first reaches 10,000 cm⁻¹ at 7.95 eV and 100,000 cm⁻¹ at 9.40 eV.", "The cells' own indices are 1.440, 1.487, 1.486, 1.454, and those cells' mean density is 2.241 g/cm³."]}, "run_times": ["melt and quench on the learned potential PET-MAD-S 1.6 (with VASP's single points, to correct its pressure), 6 runs (100 atoms): 3,804 to 7,170 s each on 4 vCPUs (AMD EPYC, Intel Xeon).", "r²SCAN+rVV10 relaxation in VASP, 6 runs (100 atoms): 264 to 496 s each on 16 vCPUs (AMD EPYC, Intel Xeon).", "r²SCAN response to a field in VASP, 4 runs (100 atoms): 648 to 1,640 s each on 16 vCPUs (AMD EPYC, Intel Xeon).", "r²SCAN response to a field in VASP (again, by damped steps, as the Born charges had missed their sum rule), 3 runs (100 atoms): 1,008 to 2,924 s each on 16 vCPUs (AMD EPYC, Intel Xeon).", "r²SCAN+rVV10 force constants in VASP, 4 runs (100 atoms): 435 to 717 s each on 16 vCPUs (AMD EPYC, Intel Xeon).", "r²SCAN+rVV10 elastic constants in VASP, 6 runs (100 atoms): 817 to 1,440 s each on 16 vCPUs (AMD EPYC).", "HSE06 levels in VASP, 4 runs (100 atoms): 117 to 160 s each on 16 vCPUs (AMD EPYC).", "r²SCAN optical spectrum in VASP, 4 runs (100 atoms): 417 to 1,061 s each on 16 vCPUs (AMD EPYC, Intel Xeon)."]}